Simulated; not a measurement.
{"material": "ZrO2 with Cd on 9.38% of the cation sites and compensating vacancies on 4.69% of the O sites, stress-free", "series": ["ZrO2 with 3 X on cation sites and 3 anion vacancies, in a cell of 32 formula units, stress-free: the element X changes", "Fluorite oxides with 3 Cd on cation sites and 3 anion vacancies, in a cell of 32 formula units, stress-free: the host changes", "ZrO2 with n Cd on cation sites and n anion vacancies, in a cell of 32 formula units, stress-free: the number n changes"], "method": "Plane-wave PAW DFT in our DFT code, with static nuclei, in a neutral periodic cell of 32 formula units, Zr29Cd3O61. Structures were searched with the learned potential PET-MAD, which also proposed the steps, and relaxed on r²SCAN+rVV10's forces at the k-point (¼, ¼, ¼). Values in r²SCAN, PBEsol and LDA are each relaxed again in that functional, on its own lattice, and HSE06's are single points on the r²SCAN+rVV10 structures. Energies, gaps and charges are taken on four k-points that include Γ, after a search for lower electronic states, which also tries spin in the main method, and in the others if the gap is narrow. A gap is between the last filled and the first empty level there, a defect's included. The smooth cutoff is centred at 570 eV, or 510 eV in HSE06. The cell's edges are free and its angles held. The polar phase's long axis is a, its polar and spacer layers alternate along b, and its polar axis is c. Space groups are those of the pure oxides. The starting state was tested for a plateau by relaxing its atoms further, towards 0.001 eV/Å, and then its cell if they moved, and any fall of over 0.5 meV per formula unit was kept. The reversed states and any minimum on a route weren't tested so. The cations are in one fixed quasi-random arrangement. Coordinations are Hoppe's effective ones, with their weighted bond lengths. The dopants' and vacancies' sites aren't searched again in the reversed state, so it can differ in energy. Uniform reversal is a climbing elastic band on which the rows of anions along c are held in step, as is the ions' net shift along a and b. The atoms are otherwise free. A barrier is its top over the starting state. That top wasn't tested for a second unstable direction, so a lower way may lie beside it. The polarisation is half the charge that a reversal moves along c, by Berry phases. Those phases, and the images' and the reversed state's energies, are at (¼, ¼, ¼). The steepest slope is the field along c at which the band's own path would run downhill throughout. Nothing is relaxed in a field, so it only estimates the intrinsic coercive field. Real films switch by nuclei and moving walls, at lower fields.", "known_errors": ["The checks against measurements give mean differences, for r²SCAN+rVV10 unless another method is named. Our marks were set beforehand. A value's is in brackets, and changes between compositions or stresses have to be within 50% of their size, with 80% going the right way.", "The polarisation by the tetragonal route, against spontaneous ones inferred from Y-doped HfO2 films: 12% off on 3 values (mark 20%). This met our marks.", "That polarisation, against √3 times the remanent one of (111) HfO2 films with Ce, Y or Zr: 2.1 times as large on 5 values (mark 20%); the changes are 46% off; 2 of 2 go the right way. This missed our marks. A remanent value counts only the part of a film that is polar and switches.", "The steepest slope of a uniform reversal's energy against its polarisation, on the route where it's least, against the coercive fields along c of (111) HfO2 films with Ce, Y or Zr: 7.7 times as large on 5 values (mark 50%). This missed our marks. Films switch by nuclei and moving walls.", "Barriers have no measured values. Other dopants weren't checked, nor the effects of vacancies or strain.", "VASP's r²SCAN+rVV10 differs by 4% on 22 barriers (of 74 meV per formula unit on average).", "In undoped crystals, on 24 barriers (of 106 meV per formula unit on average), the differences from the RPA are 5% for r²SCAN+rVV10, 7% for r²SCAN, 5% for PBEsol, 9% for LDA and 12% for HSE06.", "The free path is searched twice, the second time harder, and the lower sound one is kept. ", "Our DFT code warns that the Berry phases' mesh is coarse, but 2×2×4 k-points changed 15 polarisations by 0.3% at most.", "Another quasi-random arrangement of the dopants changed 48 uniform barriers by 11% on average, and 37 meV per formula unit at most."], "doubts": ["Some of these results are doubtful; see the notes after them."], "starting_state": {"r²SCAN+rVV10": {"a_b_c_A": [5.238, 5.087, 5.138], "volume_per_cation_site_A3": 34.22, "by_element": {"Cd": {"coordination": 5.9, "bond_A": 2.303, "bader_charge_e": 1.34}, "Zr": {"coordination": 6.4, "bond_A": 2.135, "bader_charge_e": 2.68}, "O": {"coordination": 3.3, "bond_A": 2.143, "bader_charge_e": -1.34}}, "mean_anion_shifts_from_fluorite_A": {"tetragonal_along_a": 0.283, "polar_along_c": 0.209, "antipolar_along_c": 0.196}}, "gap_eV": {"r²SCAN+rVV10": 3.78, "HSE06": 4.88}}, "uniform_reversal": {"by the tetragonal structure": {"motion": "The threefold oxygens go back through their fluorite sites, and the same layers end polar.", "no_band_to_a_reversed_state": "In r²SCAN+rVV10 the reversed state relaxed to a structure nearer to the tetragonal phase. It ended 0.30 Å rms from the pure tetragonal phase, with 3 atoms over 0.7 Å from its sites, and 16% of the way to the antipolar phase.", "r²SCAN+rVV10": {"tetragonal_minimum": "a distorted one, in which only 33% of the Hf and Zr that could have eight bonds keep them", "anions'_mean_travel_against_the_cations_A": 0.189, "effective_charge_of_an_anion_over_that_travel_e": -2.03, "images": {"charge_switched_uC_per_cm2": [0.0, 4.7, 9.5, 16.5, 23.0, 29.0, 34.1], "energy_meV_per_formula_unit": [0.0, 2.2, 3.4, 0.5, -5.8, -13.8, -18.2], "largest_force_left_eV_per_A": 0.04}}, "top": {"r²SCAN+rVV10": {"a_b_c_A": [5.221, 5.1, 5.129], "volume_per_cation_site_A3": 34.14, "by_element": {"Cd": {"coordination": 6.1, "bond_A": 2.311, "bader_charge_e": 1.35}, "Zr": {"coordination": 6.4, "bond_A": 2.136, "bader_charge_e": 2.68}, "O": {"coordination": 3.3, "bond_A": 2.144, "bader_charge_e": -1.34}}, "mean_anion_shifts_from_fluorite_A": {"tetragonal_along_a": 0.261, "polar_along_c": 0.154, "antipolar_along_c": 0.135}}, "gap_eV": {"r²SCAN+rVV10": 3.86, "HSE06": 4.96}}}, "with the layers changing roles": {"motion": "The spacer layers turn polar as the polar ones turn into spacers. Halfway is the Pbcn structure, or the tetragonal one where the antipolar shift vanishes.", "no_band_to_a_reversed_state": "In r²SCAN+rVV10 the reversed state relaxed to a structure nearer to the tetragonal phase. It ended 0.30 Å rms from the pure tetragonal phase, with 3 atoms over 0.7 Å from its sites, and 16% of the way to the antipolar phase."}, "across the cation planes": {"motion": "The threefold oxygens go on through a plane of cations, by the Pbcm structure. That moves charge the opposite way to the other two routes.", "no_band_to_a_reversed_state": "In r²SCAN+rVV10 the reversed state distorted past our own limits for counting it as that phase, or changed its variant. It ended 0.29 Å rms from the pure polar phase, with 5 atoms over 0.7 Å from its sites, and 38% of the way to the tetragonal phase."}}, "notes_on_the_results": {"doubts": ["The cell that is listed as the polar phase is strongly distorted, and lies 31% of the way to the tetragonal phase. The other energies count from it.", "In LDA, the polar phase relaxed to a structure nearer to the tetragonal phase. It ended 0.30 Å rms from the pure tetragonal phase, with 2 atoms over 0.7 Å from its sites, and 29% of the way to the polar phase."]}, "run_times": ["tighter r²SCAN+rVV10 relaxations of the phases in our DFT code, 12 runs (93 atoms): 49 to 395 s each on 8 vCPUs (AMD EPYC, Intel Xeon).", "one route's r²SCAN+rVV10 relaxations and elastic bands in our DFT code, with starts and steps from PET-MAD, 3 runs (93 atoms): 209 to 596 s each on 8 vCPUs (AMD EPYC).", "r²SCAN+rVV10 single points in our DFT code, with a search for lower electronic states and Bader charges (93 atoms): 353 s on 16 vCPUs (AMD EPYC).", "the phases, bands and saddle relaxed again in r²SCAN, in our DFT code, with steps from PET-MAD (93 atoms): 169 s on 8 vCPUs (AMD EPYC).", "tighter r²SCAN relaxations of the phases in our DFT code (93 atoms): 441 s on 8 vCPUs (Intel Xeon).", "r²SCAN single points in our DFT code, with a search for lower electronic states (93 atoms): 166 s on 16 vCPUs (AMD EPYC).", "the phases, bands and saddle relaxed again in PBEsol, in our DFT code, with steps from PET-MAD (93 atoms): 147 s on 8 vCPUs (AMD EPYC).", "tighter PBEsol relaxations of the phases in our DFT code (93 atoms): 296 s on 8 vCPUs (Intel Xeon).", "PBEsol single points in our DFT code, with a search for lower electronic states (93 atoms): 35 s on 16 vCPUs (AMD EPYC).", "the phases, bands and saddle relaxed again in LDA, in our DFT code, with steps from PET-MAD (93 atoms): 240 s on 8 vCPUs (AMD EPYC).", "tighter LDA relaxations of the phases in our DFT code (93 atoms): 108 s on 8 vCPUs (AMD EPYC).", "LDA single points in our DFT code, with a search for lower electronic states (93 atoms): 36 s on 16 vCPUs (AMD EPYC).", "HSE06 single points in our DFT code, with a search for lower electronic states (93 atoms): 34 s on one H200.", "r²SCAN+rVV10 single points in our DFT code, with a search for lower electronic states and Berry phases (93 atoms): 237 s on 16 vCPUs (AMD EPYC).", "r²SCAN+rVV10 single points in our DFT code, with a search for lower electronic states, 2 runs (93 atoms): 75 to 122 s each on 16 vCPUs (AMD EPYC)."]}